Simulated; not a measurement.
{"property": "capture of carriers at a defect's level", "host": "rutile SnO₂", "formula": "SnO2", "space_group": "P4_2/mnm", "defect": "N on a site of O", "symbol": "N_O", "level": "(+4/+3)", "method": "Every value is calculated by DFT, and not measured, in our plane-wave PAW DFT code. Each is under its method's name: the screened hybrid HSE06; DD-r²SCAN, which is r²SCAN with a share of 1/ε∞ = 0.243 of unscreened exact exchange; the middle-range hybrid HISS; or plain r²SCAN, whose gap is too narrow. The cell has 120 sites, on r²SCAN's lattice, with one mean-value k-point and smooth cutoffs centred on 510 eV (HSE06 and HISS) and 540 eV (DD-r²SCAN and r²SCAN). Each charge's start came from a search of many sites, shapes and spins in r²SCAN and HSE06, on an earlier build. HSE06 relaxed those starts. To find two states that a downhill path joins, one charge's structure is then given the other charge and relaxed. Each method relaxed both states at those spins, and followed each along the line through the minima, with closed shells kept unpolarised. Lower electronic states were searched for at both minima's structures, and not at the other points. The points take a looser SCF tolerance than the default, which moved a test's energy by under 0.2 meV. Where the carrier leaves its orbital on the defect, the difference of the two curves is extended as a straight line. Levels have Kumagai and Oba's correction (Phys. Rev. B 89, 195205), and count from that method's own band edges. The ions beyond the cell are added, as a second vibration that a point charge displaces, to the relaxation energies, Huang–Rhys factors, light, barriers and cross-sections. Cross-sections follow Alkauskas, Yan and Van de Walle (Phys. Rev. B 90, 075202), on each method's anharmonic curves. All take HSE06's electron–phonon coupling with the bands within 26 meV of the edge, uncorrected for the cell's charge, and a point charge's Sommerfeld factor at HSE06's harmonic mean mass. That analysis is by our own code. There is no spin–orbit coupling, dispersion term, vibrational entropy or narrowing of the gap by vibrations.", "lab_check": {"result": "This kind missed most of the marks that were set before it was compared with measurements. Only its levels passed. The figures are HSE06's, mostly for Si, Ge and GaN, and no gate oxide or silicon nitride was checked.", "levels": "Passed in HSE06 and DD-r²SCAN, and missed in the other two. 55 of 57 were found, and missed by 0.13 eV on average (10% of the gap), and by up to 0.67. DD-r²SCAN's missed by 0.13, HISS's by 0.18 and r²SCAN's by 0.28. Differences within a host missed by 0.14 eV, which is 90% of their mean size, though those over 0.2 eV had the right sign in 93% of pairs. The only three in oxides (Ga₂O₃ and ZnO) were all about 0.4 eV too shallow (34 to 71% of their depth). HSE06's gaps of GaN and AlN are 8% too narrow, and the other hybrids' 5 to 16% too wide. Oxides' gaps may be further off.", "relaxation_energies": "Missed. 20 were too large by 0.17 eV on average (53% of the measured mean), as an offset and not a factor, and the other hybrids' were larger still. In GaN about 0.07 eV of that comes from how the measured ones are defined. Changes within a host were good to 28%, and those over 0.1 eV had the right sign in 96% of pairs. Ten phonon energies were 37% too low, largely as they leave out the ions beyond the cell.", "light": "Missed. All 16 energies were too low, by 0.45 eV on average (17%; DD-r²SCAN's missed by 12% and HISS's by 11%) and by up to 1.3 in ZnO, though changes over 0.2 eV within a host all had the right sign. Ten widths in GaN were within 11% on average, but their order was unreliable.", "cross_sections": "Missed badly. 30 of 44 got a value. The 16 that release under three times their relaxation energy were off by a median factor of 10, and by up to 10⁵. The other 14 were off by a median factor of about 6,000, and by up to 10¹⁰ or more, nearly all too low, as were all 7 at attractive centres.", "barriers": "Missed. The cross-sections' own had a value for only 11, which missed by 0.02 eV on average, or as much as their size. Of the 16 classical barriers on the curves, 8 were under 0.1 eV, and the rest were 0.12 to 2.3 eV. So a high barrier or a small cross-section here doesn't show that the real capture is slow."}, "known_error": "A random sample, of 69 levels of 25 defects, was repeated in HSE06 in a cell about twice as large, at one k-point. In gaps over 2 eV the levels moved by 0.3% of the gap on average, the relaxation energies by 1.5% of their mean and the barriers by 5% of theirs. In narrower gaps those were 1.3%, 7% and 27%, the last mostly in a few cases. Cross-sections typically moved under twofold, but at worst by over 10⁵ (in Ge). By the later, fuller set of those repeats, about one in nine distances between the minima, and one in seven Huang–Rhys factors, moved by 10% or more. Searching 26 crossings in all coordinates changed their barriers by about 20% of their mean, and lowered 5 by over 0.1 eV. In a small cell, VASP's HSE06 repeated 172 sums of the two relaxation energies to 0.3% of their mean in the wider gaps, and to 0.5% in the narrower. In one more it ended in another electronic state, and was 55% higher. A barrier that rests on an extended curve is rough. Searching 61 defects again, with three times the random moves, found a lower state at 7 of their 183 stable charges (4%).", "definitions": "Q is the mass-weighted distance along the straight line from the higher charge's minimum (x = 0) to the lower's (x = 1). A charge's relaxation energy is its energy at the other's structure above its own minimum. Its phonon energy is from the cell's curvature along Q about that minimum, and its Huang–Rhys factor counts the phonons in its relaxation. A barrier on the curves is the least classical energy at which the two states meet, with the carrier at its band's edge. Tunnelling or a crossing off the line can make a real activation energy far lower, and a repulsive centre's field adds to it. Marcus's is (released − λ)²/4λ, for the mean relaxation energy λ, where the two are within twofold. A capture is inverted if it releases more than the final charge's relaxation energy. Light's energies are vertical ones, between the level and that band's edge. They're given where they lie in the gap and both charges keep the carrier on the defect, and don't show that it glows. A width is at half height, for a Gaussian. It takes one vibration along the line for all those in the cell, and so is narrower than they would give wherever soft and stiff ones both take part. A cross-section is for direct capture by many phonons alone, into one final structure, and is the coefficient over √(3kT/m), with the density-of-states mass. It leaves out capture through excited or hydrogen-like states, other vibrations, Auger capture and light, so a real one can be far larger. The carrier is taken to be in its band, though many oxides trap holes by themselves. A host's atom between the sites, with an empty site beside it, has sometimes just swung aside by about 1 Å, with its bonds whole. A small v is a vacancy.", "notes_with_values_in_HSE06_unless_they_name_another_method": ["Some of these results are doubtful; see the notes after them."], "band_gap_eV": {"HSE06": 2.86, "DD-r²SCAN": 3.99, "HISS": 4.05, "r²SCAN": 1.78}, "level_above_valence_band_eV": {"HSE06": 0.89, "DD-r²SCAN": 1.22, "HISS": 1.45, "r²SCAN": -0.19}, "distance_between_the_minima_u½Å": {"HSE06": 6.48, "DD-r²SCAN": 6.38, "HISS": 6.52, "r²SCAN": 6.27}, "longest_move_of_an_atom_Å": {"HSE06": 0.65, "DD-r²SCAN": 0.63, "HISS": 0.66, "r²SCAN": 0.61}, "part_of_each_relaxation_energy_from_ions_beyond_the_cell_eV": 0.28, "states": [{"charge": 4, "net_spin_μB": 1, "structure_in_HSE06": "One N lies between the sites, with 2 O at 1.34 to 1.35 Å and 1 Sn at 2.33 Å. A 3-fold site of O is empty, 1.40 Å from the N.", "relaxation_is_a_rough_one_from_an_extended_curve_in": "HSE06, DD-r²SCAN, HISS and r²SCAN", "relaxation_energy_eV": {"HSE06": 2.4, "DD-r²SCAN": 2.46, "HISS": 2.85, "r²SCAN": 2.82}, "phonon_energy_meV": {"HSE06": 67, "DD-r²SCAN": 69, "HISS": 73, "r²SCAN": 61}, "Huang_Rhys_factor": {"HSE06": 35.0, "DD-r²SCAN": 35.0, "HISS": 39.0, "r²SCAN": 45.0}}, {"charge": 3, "net_spin_μB": 2, "structure_in_HSE06": "One N lies between the sites, with 1 O at 1.26 Å and 1 Sn at 2.22 Å. A 3-fold site of O is empty, 1.40 Å from the N.", "relaxation_is_a_rough_one_from_an_extended_curve_in": "HSE06, DD-r²SCAN, HISS and r²SCAN", "relaxation_energy_eV": {"HSE06": 3.83, "DD-r²SCAN": 4.63, "HISS": 5.0, "r²SCAN": 3.29}, "phonon_energy_meV": {"HSE06": 32, "DD-r²SCAN": 32, "HISS": 33, "r²SCAN": 30}, "Huang_Rhys_factor": {"HSE06": 120.0, "DD-r²SCAN": 140.0, "HISS": 150.0, "r²SCAN": 100.0}}], "electron_capture": {"reaction": "N_O(+4) + e⁻ → N_O(+3)", "centre": "attractive", "energy_released_eV": {"HSE06": 1.97, "DD-r²SCAN": 2.76, "HISS": 2.6, "r²SCAN": 1.97}, "barrier_rests_on_an_extended_curve_in": "HSE06, DD-r²SCAN, HISS and r²SCAN", "barrier_on_the_curves_eV": {"DD-r²SCAN": "0.1 to 0.4, by where the extension begins", "HISS": "0.3 to 0.6, by where the extension begins"}, "Marcus's_barrier_eV": {"HSE06": 0.11, "DD-r²SCAN": 0.04, "HISS": 0.11, "r²SCAN": 0.1}, "no_cross_section": "No usable electron–phonon coupling was obtained."}, "hole_capture": {"reaction": "N_O(+3) + h⁺ → N_O(+4)", "centre": "repulsive", "energy_released_eV": {"HSE06": 0.89, "DD-r²SCAN": 1.22, "HISS": 1.45, "r²SCAN": -0.19}, "barrier_rests_on_an_extended_curve_in": "r²SCAN", "Marcus's_barrier_eV": {"HSE06": 0.4, "DD-r²SCAN": 0.38, "HISS": 0.39, "r²SCAN": 0.86}, "no_cross_section": "No usable electron–phonon coupling was obtained."}, "agreement_between_methods": {"the_level_lies": {"in the gap's lower half": "HSE06, DD-r²SCAN and HISS", "outside the gap": "r²SCAN"}, "the_lower_barrier_on_the_curves_is": {"the electron's": "HSE06 and r²SCAN"}, "the_electron's_capture_is": {"not inverted": "HSE06, DD-r²SCAN, HISS and r²SCAN"}, "the_hole's_capture_is": {"not inverted": "HSE06, DD-r²SCAN, HISS and r²SCAN"}, "range_of_λ_among_the_hybrids_as_percent_of_its_mean": 23}, "atoms_in_HSE06": {"orbital_that_takes_the_carrier": "By Löwdin's projections at x = 0.5 and one k-point, which can make like atoms differ, it has 38% on N1 (mostly p), 32% on O2 (mostly p) and 13% on O1 (mostly p), and 2% on the half of the atoms that is furthest from the defect.", "bonds_and_near_distances_that_change_most_Å_from_+4_to_+3": ["O2–N1 1.350 → 2.553", "Sn4–O2 2.563 → 2.086", "Sn3–N1 2.677 → 2.218", "Sn3–O1 2.238 → 2.565", "Sn2–N1 2.327 → 2.570", "O2–Sn2 2.281 → 2.048"], "columns": "atom | place at x = 0, in Å from the defect's middle | move to x = 1, in Å | moments at x = 0 and 1, in μB | Bader charges likewise", "nearest_atoms": ["N1 | -0.32 -0.44 -0.44 | 0.58 -0.27 0.09 | 0.56 1.11 | 0.17 -0.06", "O1 | 0.39 -1.49 -0.88 | 0.12 -0.16 -0.28 | 0.15 0.48 | -0.81 -0.71", "O2 | -1.57 -0.33 -0.95 | -0.51 0.24 -0.23 | 0.15 0.05 | -0.82 -1.28", "Sn1 | -0.76 1.45 2.16 | -0.02 0.01 0.03 | 0.00 0.00 | 2.57 2.57", "Sn2 | -0.58 1.70 -1.32 | -0.14 -0.24 0.01 | 0.03 0.04 | 2.58 2.58", "Sn3 | 2.08 -1.12 0.54 | 0.15 0.11 0.08 | 0.01 0.07 | 2.56 2.53", "O3 | -1.47 2.16 0.40 | 0.01 0.01 0.03 | 0.00 0.00 | -1.26 -1.28", "O4 | 0.33 0.53 -2.77 | -0.01 -0.07 -0.02 | 0.02 0.03 | -1.28 -1.29", "O5 | -1.65 -2.58 0.47 | 0.09 0.07 -0.04 | 0.00 0.02 | -1.29 -1.29", "Sn4 | -3.06 -1.16 -2.86 | 0.06 0.11 0.09 | 0.00 0.00 | 2.61 2.65"]}, "curves_in_HSE06": {"columns": "x | Q in u½Å | the cell's energy in eV above its own minimum, of N_O(+4) | of N_O(+3). Brackets mark a point that the curve leaves out, as one charge's electrons are changing their state there or before it, and a dash one that wasn't obtained.", "points": ["-0.26 | -1.70 | 2.668 | (4.207)", "-0.21 | -1.36 | 1.442 | (2.978)", "-0.15 | -0.97 | 0.606 | (2.138)", "-0.13 | -0.86 | 0.448 | (1.979)", "0.00 | 0.00 | 0.000 | (1.522)", "0.17 | 1.08 | 0.289 | (1.797)", "0.33 | 2.16 | 0.741 | 1.968", "0.50 | 3.24 | 1.125 | 1.131", "0.67 | 4.32 | 1.427 | 0.511", "0.83 | 5.40 | 1.710 | 0.132", "1.00 | 6.48 | (1.856) | 0.000", "1.17 | 7.60 | (2.013) | 0.155", "1.34 | 8.66 | (2.462) | 0.616", "1.50 | 9.72 | (3.248) | 1.415", "1.67 | 10.80 | (4.429) | 2.611"]}, "host_crystal": {"primitive_cell_Å": ["0.0000 0.0000 3.2007", "4.7596 0.0000 0.0000", "0.0000 4.7596 0.0000"], "supercell_matrix": [[-2, 2, -1], [2, -1, -2], [-2, -2, 1]], "nearest_image_Å": 12.4, "means_over_directions_in_r²SCAN": {"optical_permittivity": 4.12, "static_permittivity": 11.2, "mean_longitudinal_optical_phonon_meV": 79}, "masses_of_one_band_and_valley_in_HSE06": {"electron": {"density_of_states": 0.23, "harmonic_mean": 0.23}, "hole": {"density_of_states": 1.4, "harmonic_mean": 1.4}}}, "notes_on_the_results": {"notes_with_values_in_HSE06_unless_they_name_another_method": ["This N_O(+4) lies 0.16 eV above the lowest that was found at that charge, and so is metastable. The level between the two charges' lowest states is at 1.05 eV from the valence band's edge.", "In N_O(+4), N has left its site.", "The search for starts, in HSE06 or r²SCAN, met a state well under its own lowest N_O(+4), at this charge or another, in which the host had rearranged further or another defect had formed. That state wasn't taken as a start.", "In N_O(+3), N has left its site.", "N_O(+3) is never the lowest charge (a negative U), by at least 0.26 eV: +4 and 0 are equal at 0.79 eV from the valence band's edge.", "In HSE06, DD-r²SCAN and HISS the charge correction of N_O(+4) is large or fits poorly, so the level is less sure.", "In HSE06, DD-r²SCAN, HISS and r²SCAN an atom moves by over 0.6 Å, so one straight vibration describes the change only roughly.", "In r²SCAN the level lies outside the gap, so one of the two charges would give up its carrier to a band."]}, "run_times": ["HSE06 relaxation and search for lower electronic states in our DFT code, 4 runs (120 atoms): 18 to 35 s each on one H100.", "HSE06 in our DFT code: both charges' relaxations, the points of both curves, and the searches for lower electronic states (120 atoms): 192 s on one H100.", "HSE06 relaxation of the perfect supercell, and band edges in the primitive cell, in our DFT code (120 atoms): 16 s on one H200.", "DD-r²SCAN in our DFT code: both charges' relaxations, the points of both curves, and the searches for lower electronic states (120 atoms): 240 s on one H100.", "DD-r²SCAN relaxation of the perfect supercell, and band edges in the primitive cell, in our DFT code (120 atoms): 12 s on one H200.", "HISS in our DFT code: both charges' relaxations, the points of both curves, and the searches for lower electronic states (120 atoms): 269 s on one H100.", "HISS relaxation of the perfect supercell, and band edges in the primitive cell, in our DFT code (120 atoms): 22 s on one H200.", "r²SCAN in our DFT code: both charges' relaxations, the points of both curves, and the searches for lower electronic states (120 atoms): 840 s on 32 vCPUs (AMD EPYC 9755).", "r²SCAN relaxation of the perfect supercell, and band edges in the primitive cell, in our DFT code (120 atoms): 14 s on 32 vCPUs (Intel Xeon)."]}